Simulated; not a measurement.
{"formula": "La3S4", "space_group": "I-43d", "property": "the elastic constants, and the bulk, shear and Young's moduli", "method": {"name": "small strains, starting from the crystal as relaxed in r²SCAN", "program": "VASP 6.6.1", "run_in": "r²SCAN", "as_run": ["VASP strained the relaxed crystal, in r²SCAN."], "in_general": "The cell is strained slightly along each independent direction, its atoms are relaxed, and the elastic constants are read from the stresses, in the ground state's own method and magnetic order. The moduli are Hill's means for a dense polycrystal at 0 K. They say how a perfect crystal gives at first, and nothing of when it yields or breaks. Our DFT code, VASP or ABINIT gives the forces and stresses, and our own scripts fit the constants to them. Outside our DFT code they also relax the atoms, and they correct VASP's stress for its cutoff."}, "notes": ["VASP strained the relaxed crystal, in r²SCAN."], "caution": "Some of these results are doubtful; see the notes after them.", "structure": {"cell": {"a": 8.757}, "sites": [["La", "12a", 0.375, 0, 0.25], ["S", "16c", 0.0743, 0.0743, 0.0743]], "relaxed_in": "r²SCAN", "starting_structure": "a measured one from the Crystallography Open Database"}, "values": {"bulk_modulus_in_GPa": 79, "shear_modulus_in_GPa": 26, "Young's_modulus_in_GPa": 71}, "notes_on_the_results": {"notes": ["Elastic constants in GPa (atoms relaxed under strains of about 2%): C₁₁ = 110, C₁₂ = 63.3, C₄₄ = 28.3.", "A polycrystal, by Hill's mean: bulk modulus 78.9 GPa, shear modulus 26.3 GPa, Young's modulus 70.9 GPa, Poisson's ratio 0.35.", "A strain moves atoms by up to 0.09 Å, so a constant may depend on the strain's size."]}, "run_times": {"this_calculation": ["The learned potential PET-OMat, finite-difference Hessian to precondition DFT's relaxation, 3 runs (14 atoms): 12 to 24 s each on 4 vCPUs, summing to 49 s.", "VASP, r²SCAN relaxation in a fixed cell for the elastic constants, 2 runs (14 atoms, 8×8×8 k-mesh): 25 min (6 steps) and 30 min (5 steps) on 32 vCPUs.", "VASP, r²SCAN relaxation in a fixed cell for the elastic constants (14 atoms, 8×8×8 k-mesh, 2 steps): 7.7 min on 16 vCPUs (AMD EPYC).", "VASP, r²SCAN single point for the elastic constants (14 atoms, 8×8×8 k-mesh): 3.9 min on 16 vCPUs (AMD EPYC).", "Together these used 33 vCPU-hours."]}}